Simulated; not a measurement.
{"formula": "AuScAs2O7", "space_group": "C2", "property": "refractive index and optical absorption", "method": {"name": "r²SCAN with spin–orbit coupling, by independent particles, with the shift that would give HSE06's gap without the coupling, and without excitons, local fields or phonons", "program": "dft", "known_error": "In our tests it missed 15 measured gaps of compounds of Tl, Pb or Bi by 0.4 eV on average, mostly too low, and eight refractive indices were 4% too high."}, "notes": ["Each transition is smeared by 0.1 eV, which limits how well an onset is placed.", "The onsets share the error of HSE06's gap. In our tests on 150 semiconductors to which it gave 1 to 4 eV, HSE06 missed the measured gap by 0.3 eV on average, and was up to about 1 eV too narrow in ionic ones.", "The remaining notes are on the crystal's structure and ground state.", "In our tests on compounds of Rh, Ir, Pd, Pt or Au with oxygen or a halogen, the gap in r²SCAN was typically 30 to 50% narrower than HSE06's, which may itself be too wide.", "With spin–orbit coupling a gap in r²SCAN is usually too narrow, so it needn't be nearer the real one than the gap without."], "caution": "The crystal's structure or ground state is in some doubt; see the notes after the results.", "structure": {"cell": {"a": 7.041, "b": 8.383, "c": 5.055, "beta": 101.44}, "sites": [["Au", "2a", 0, 0, 0], ["Sc", "2a", 0, 0.5478, 0], ["As", "4c", 0.2157, 0.2144, 0.4273], ["O", "2b", 0, 0.1367, 0.5], ["O", "4c", 0.1284, 0.7264, 0.2795], ["O", "4c", 0.1634, 0.3809, 0.2514], ["O", "4c", 0.2217, 0.5634, 0.7671]], "relaxed_in": "r²SCAN", "starting_structure": "a calculated one from the Open Quantum Materials Database"}, "values": {"refractive_index_at_long_wavelengths": 1.93, "electronic_permittivity": 3.71, "refractive_index_at_589_nm": 1.97, "refractive_index_at_589_nm_by_polarisation": {"at 28° from a": 1.93, "along b": 1.97, "at 39° from c": 2.01}, "birefringence_at_long_wavelengths": 0.081, "birefringence_at_589_nm": 0.083, "abbe_number": 28, "onset_of_direct_absorption_at_1_per_μm_eV": 3.56, "onset_above_band_gap_eV": 0.6, "onset_of_direct_absorption_at_10_per_μm_eV": 4.73, "direct_absorption_at_589_nm_per_μm": 0, "efficiency_of_an_ideal_solar_cell_0.5_μm_thick_by_direct_absorption_percent": 1.0}, "ground_state": {"method": "r²SCAN", "program": "dft", "energy_above_hull_meV_per_atom": 104, "magnetic_order": "none"}, "notes_on_the_results": {"notes": ["Every transition is moved up by 1.10 eV, which without the coupling would make the least direct gap 3.71 eV, as in HSE06. The coupling narrows r²SCAN's least direct gap by 0.34 eV, to 2.26 eV, which the shift makes 3.36 eV. It narrows r²SCAN's band gap by 0.25 eV, and the same change turns the 3.21 eV in HSE06 into 2.95 eV.", "Some polarisation reaches 1 per μm at 3.47 eV, and at 3.72 eV all of them do, a spread of 0.25 eV. The first polarisation lies along b and the last at 28° from a, 90° apart.", "Up to 10 eV, the mean ε₂, smoothed by 0.1 eV, has peaks of 1.0 at 4.9 eV, 4.2 at 7.5 eV and 3.9 at 9.3 eV.", "Sunlight (AM1.5G) offers 2.1 mA/cm² above the band gap of 2.95 eV, of which a film 500 nm thick on a mirror, with no reflection at its front, absorbs 0.4 by direct transitions. With only the radiative loss of a perfect absorber with that gap, a film's efficiency would be 1.0%. With so indirect a gap a real film also absorbs with a phonon's help, as silicon does, and could be far more efficient.", "Without the coupling, by the same functional and shift, absorption would reach 1 per μm at 3.79 eV, which is 0.58 eV above its band gap of 3.21 eV; the spread between polarisations would be 0.25 eV; the index at 589 nm would be 1.96; the Abbe number would be 30.5; a film's efficiency would be 0.3%.", "The remaining notes are on the crystal's structure and ground state.", "The crystal's relaxation moved far from the starting structure."]}, "run_times": {"this_property": ["r²SCAN single point (11 atoms, 75 k-points): 11 s on 4 vCPUs (AMD EPYC).", "HSE06 single point with band energies (11 atoms, 75 k-points, bands at 6 k-points): 29 s on 16 vCPUs (AMD EPYC).", "r²SCAN+SOC single point with band energies (11 atoms, 75 k-points, with a search for the band edges over many further k-points): 15 s on 16 vCPUs (AMD EPYC).", "r²SCAN+SOC single point with independent-particle optics (11 atoms, 128 k-points, 3,456-point k-mesh for the optics, 178 bands): 9.6 min on 16 vCPUs (AMD EPYC).", "r²SCAN single point with independent-particle optics (11 atoms, 128 k-points, 3,456-point k-mesh for the optics, 89 bands): 95 s on 16 vCPUs (AMD EPYC).", "r²SCAN single point with independent-particle optics (11 atoms, 128 k-points, 89 bands, k·p interpolation between the k-points): 48 s on 4 vCPUs (AMD EPYC).", "Together these used 3.2 vCPU-hours."]}}